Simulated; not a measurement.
{"formula": "Sc4C3", "space_group": "I-43d", "property": "shifts of the vibrations at Γ with pressure", "method": {"name": "harmonic modes at Γ, from force constants by perturbation theory in r²SCAN, in cells with 2% less and more volume, with the shape and atoms relaxed", "program": "The DFT code, with our own scripts for the modes and their slopes", "known_error": "In our tests on 14 insulators without moments, half of 62 measured slopes, all under 10 cm⁻¹ per GPa, were met within 0.4, and nine in ten within 1.1."}, "notes": ["A Grüneisen parameter is −d ln ν/d ln V, and a slope is that times the frequency over the bulk modulus, both at zero pressure and 0 K.", "In our tests, two codes' Grüneisen parameters differed by up to 0.15 for lines above 170 cm⁻¹, and mostly by up to 0.4 for those from 90 to 150, and none under 90 was compared. For a line near 90 cm⁻¹ that pressure softens fast, they were −5.9 and −4.4.", "Polar modes are taken at their transverse frequencies.", "The remaining notes are on the crystal's structure and ground state.", "In an intermetallic compound, boride, carbide or silicide of a transition metal, the gap in r²SCAN can be too wide as well as too narrow."], "values": {"highest_mode_slope_cm-1_per_GPa": 3.4, "highest_mode_gruneisen_parameter": 0.67, "least_gruneisen_parameter_of_modes_from_50_cm-1": 0.48, "modes": [{"frequency_cm-1": 154, "symmetry": "T2", "allowed_in": "Raman and infrared", "gruneisen_parameter": 1.9, "slope_cm-1_per_GPa": 2.5, "kinetic_energy_and_motion": "Sc 70%, C 30%"}, {"frequency_cm-1": 180, "symmetry": "T1", "allowed_in": "neither Raman nor infrared", "gruneisen_parameter": 0.48, "slope_cm-1_per_GPa": 0.7, "kinetic_energy_and_motion": "Sc 95%"}, {"frequency_cm-1": 188, "symmetry": "T2", "allowed_in": "Raman and infrared", "gruneisen_parameter": 1.75, "slope_cm-1_per_GPa": 2.8, "kinetic_energy_and_motion": "Sc 82%, C 18%"}, {"frequency_cm-1": 210, "symmetry": "A1", "allowed_in": "Raman", "gruneisen_parameter": 1.38, "slope_cm-1_per_GPa": 2.5, "kinetic_energy_and_motion": "Sc 100%"}, {"frequency_cm-1": 324, "symmetry": "T2", "allowed_in": "Raman and infrared", "gruneisen_parameter": 0.97, "slope_cm-1_per_GPa": 2.6, "kinetic_energy_and_motion": "Sc 51%, C 49%"}, {"frequency_cm-1": 332, "symmetry": "E", "allowed_in": "Raman", "gruneisen_parameter": 1.12, "slope_cm-1_per_GPa": 3.1, "kinetic_energy_and_motion": "Sc 69%, C 31%"}, {"frequency_cm-1": 412, "symmetry": "E", "allowed_in": "Raman", "gruneisen_parameter": 0.62, "slope_cm-1_per_GPa": 2.1, "kinetic_energy_and_motion": "Sc 74%, C 26%"}, {"frequency_cm-1": 484, "symmetry": "T2", "allowed_in": "Raman and infrared", "gruneisen_parameter": 0.86, "slope_cm-1_per_GPa": 3.5, "kinetic_energy_and_motion": "C 90%; stretches Sc–C"}, {"frequency_cm-1": 594, "symmetry": "T2", "allowed_in": "Raman and infrared", "gruneisen_parameter": 0.71, "slope_cm-1_per_GPa": 3.6, "kinetic_energy_and_motion": "C 97%; stretches Sc–C"}, {"frequency_cm-1": 604, "symmetry": "T1", "allowed_in": "neither Raman nor infrared", "gruneisen_parameter": 0.67, "slope_cm-1_per_GPa": 3.4, "kinetic_energy_and_motion": "C 98%; stretches Sc–C"}], "other_modes_as_cm-1_and_gruneisen_parameter": [[174, 4.32], [272, 2.31], [273, 0.91], [376, 0.85], [408, 0.54], [514, 0.96]], "bulk_modulus_GPa": 118}, "measured": ["Measured: bulk modulus 157 GPa."], "structure": {"cell": {"a": 7.203}, "sites": [["Sc", "16c", 0.0491, 0.0491, 0.0491], ["C", "12a", 0.375, 0, 0.25]], "relaxed_in": "r²SCAN", "starting_structure": "a calculated one from the Materials Project"}, "ground_state": {"method": "r²SCAN", "program": "dft", "energy_above_hull_meV_per_atom": 0, "magnetic_order": "none"}, "notes_on_the_results": {"notes": ["A separate calculation of its harmonic spectrum, by frozen waves, found no imaginary mode at its own wavevectors."]}, "run_times": {"this_property": ["r²SCAN relaxation in a fixed cell, 3 runs (14 atoms, 6×6×6 k-mesh): from 8 s (1 step) to 16 s (3 steps) on 4 vCPUs (AMD EPYC), summing to 40 s.", "r²SCAN DFPT Γ-point phonons with their ground state, 3 runs (14 atoms, 6×6×6 k-mesh): 73 s to 2.2 min each on 16 vCPUs (AMD EPYC), summing to 4.7 min.", "Together these used 77 vCPU-minutes."]}}